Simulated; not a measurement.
{"formula": "MoRu3", "space_group": "Pmmn", "property": "electric field gradients and quadrupole couplings", "method": {"name": "r²SCAN", "program": "dft", "known_error": "In our tests on 74 crystals, 83 quadrupole couplings of various elements lay typically 10% from the measured ones, and within 25% four times in five, though small ones can be far off."}, "notes": ["The gradients are for atoms at rest. Vzz is the tensor's principal value of largest size. A coupling is the size of eQVzz/h, for the isotope's tabulated quadrupole moment Q (Stone, IAEA, INDC(NDS)-0833, 2021). A site's number counts its element's sites in the structure's order."], "caution": "Some of these results are doubtful; see the notes after them.", "structure": {"origin_choice": 2, "cell": {"a": 4.322, "b": 5.464, "c": 4.737}, "sites": [["Mo", "2a", 0.25, 0.25, 0.1625], ["Ru", "2b", 0.25, 0.75, 0.1688], ["Ru", "4e", 0.25, 0.5008, 0.666]], "relaxed_in": "r²SCAN", "starting_structure": "a calculated one from the Alexandria database"}, "values": {"sites": {"Mo": {"Vzz_1e21_V_per_m2": -2.37, "asymmetry": 0.81, "Vzz_axis": "along a", "isotope": "95Mo", "quadrupole_coupling_size_MHz": 1.26, "highest_NQR_line_MHz": 0.345}, "Ru1": {"Vzz_1e21_V_per_m2": -3.17, "asymmetry": 0.46, "isotope": "101Ru", "quadrupole_coupling_size_MHz": 35.2, "highest_NQR_line_MHz": 10.2}, "Ru2": {"Vzz_1e21_V_per_m2": -2.01, "asymmetry": 0.85, "isotope": "101Ru", "quadrupole_coupling_size_MHz": 22.3, "highest_NQR_line_MHz": 6.05}}}, "ground_state": {"method": "r²SCAN", "program": "dft", "energy_above_hull_meV_per_atom": 15, "magnetic_order": "none"}, "notes_on_the_results": {"notes": ["By Löwdin's projections, Mo's d orbitals hold 5.20 electrons, and dxy + dx²−y² − (dxz + dyz)/2 − dz² is −0.03, with z along the axis of Vzz. These counts move charge from anions to cations, so they compare only between sites with like neighbours, and to about 0.03 electron. A positive imbalance makes Vzz more positive, but uneven p orbitals, which aren't counted, often outweigh it.", "At Ru1 and Ru2, a coarser mesh of k-points may change the gradient by up to a quarter, or by 0.04 × 10²¹ V/m² where it is small.", "Where the asymmetry is near 1, Vzz's sign and axis say little.", "The remaining notes are on the crystal's structure and ground state.", "The crystal lies 15 meV per atom above another structure of this formula, one from the Materials Project in space group P6_3/mmc."]}, "run_times": {"this_property": ["r²SCAN single point with electric field gradients, 2 runs (8 atoms): 11 s (1,728 k-points) and 19 s (3,600 k-points) on 16 vCPUs (AMD EPYC).", "r²SCAN single point (8 atoms, 784 k-points): 23 s on 4 vCPUs (AMD EPYC).", "Together these used 9.5 vCPU-minutes."]}}